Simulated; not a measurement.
{"compound": "Ta(C8H5F3NO)(OiPr)4", "formula": "C20H33F3NO5Ta", "g_per_mol": 605.4, "ligands_with_charges_guessed_from_their_bond_lengths": {"C8H5F3NO": "[O-]C(=Cc1ccccn1)C(F)(F)F, bound by 1 N and 1 O in the start", "OiPr": "CC(C)[O-], bound by 1 O in the start"}, "crystal": "This packing is hypothetical. The start is the measured structure of Nb(C8H5F3NO)(OiPr)4 (at 170 K, Appel et al., 2012, doi:10.1039/c1dt11668a; COD 7017920), with its Nb replaced by Ta. A real crystal of the compound, if there is one, may pack or join in another way, which would probably make it less volatile. As it's used here, it's in P2_1/c and is made of molecules, with 4 C20H33F3NO5Ta in a primitive cell.", "method": "Plane-wave PAW DFT in VASP 6.6.1, at 520 eV, without spin–orbit coupling. rev-vdW-DF2 relaxed the crystal, with its cell and in its starting symmetry unless a mode at Γ proved clearly unstable, and the free molecule. r²SCAN-D4, r²SCAN+rVV10 and, in all but the dearest crystals, PBE0-D4 are single points on those structures. The compound is taken to stay this crystal and to evaporate whole: melting, other crystal forms, the loss of a ligand and decomposition weren't calculated, so a value doesn't show that it can be sublimed. Each molecule is in a cube that keeps it over 9 Å from its images, with a dipole correction. The crystal's k-mesh is 2×1×1 for its energies, in a primitive cell of 8.1×15.6×19.0 Å, and repeats over at least 10.5 Å for its relaxation. PBE0's exact exchange is cut off at 7 Å in both phases. No larger or smaller molecule was tried in the vapour. Its vibrations weren't calculated, so it has no vapour pressure, and the crystal's stability is untested.", "known_errors": ["In a check against measurements, rev-vdW-DF2 met our marks for enthalpies and temperatures, but missed our mark for changes between like compounds. They're mostly halides, carbonyls, cyclopentadienyls and β-diketonates, with no amide or alkoxide. Some vibrations, single points and gases' shapes were redone after its first scores.", "On 69 measured crystals the enthalpy's mean error was 13% in rev-vdW-DF2, 13% in r²SCAN-D4, 19% in r²SCAN+rVV10 and 11% in PBE0-D4, with biases of +8%, +3%, +17% and +3%. Part of that is the measurements', as two of one compound differ by 13% on average, in the 39 that have several. In rev-vdW-DF2 the change between 92 like pairs was off by 14 kJ/mol (81% of its mean size), with the right sign in 40 of the 53 changes of 10 kJ/mol or more.", "On 29, the kelvins at which a measured pressure is reached were off by 8%, 12%, 8% and 12%, in that order of methods, and the pressures by a mean 1.0, 1.6, 1.0 and 1.7 powers of ten. For the 16 metal-organics, hypothetical packings included, log10 of the calculated pressure over the measured one averaged +1.2, +1.9, +0.1 and +2.4, and 9 M(acac)3's entropies of sublimation were 12 to 20% too high, which r²SCAN+rVV10's high enthalpies offset.", "Hypothetical packings were off by 24% in 25 enthalpies and 15% in 6 temperatures, in rev-vdW-DF2. The worst temperature, ZrBr4's, was off by -44%.", "A second DFT program, our DFT code, repeated 44 early crystals' static energies on the same structures. It differed by a mean 1.5% in r²SCAN+rVV10, but was always lower in rev-vdW-DF2: by 4 to 7% for compounds with carbon, and by up to 18% for halides.", "In small crystals, 680 eV (six tested) or finer grids (five) moved the static energies by 0.6% at most. Another 3 Å on the least vacuum and the mesh's least repeat (eleven) moved them by up to 0.3%, or 2% in SbI3. A larger cell for the vibrations moved six crystals' entropies by up to 1.6%, and their lowest optical modes by up to 7%, but in 39 whose first cell had forces of over 0.04 eV/Å it moved the entropy by up to 6%, and in 17 of those a low mode by 10 to 58%. ", "For a random 30 early molecules of over 35 atoms, a longer search of the gas's shapes, from another seed, gained at most 0.6 kJ/mol (0.3% of the static energy). "], "spin": {"net_unpaired_electrons": "0", "about": "No other spin of the crystal's own molecule was calculated."}, "sublimation": [{"change": "Ta(C8H5F3NO)(OiPr)4, crystal → Ta(C8H5F3NO)(OiPr)4, gas", "static_energy_kJ_per_mol": {"rev-vdW-DF2": 141.9, "r²SCAN-D4": 126.4, "r²SCAN+rVV10": 148.5, "PBE0-D4": 120.5, "range": "28.0 kJ/mol, 21% of their mean size"}, "enthalpy_at_298_K_kJ_per_mol_guessed_as_2RT_less": {"rev-vdW-DF2": 137.0, "r²SCAN-D4": 121.4, "r²SCAN+rVV10": 143.5, "PBE0-D4": 115.6, "range": "27.9 kJ/mol, 22% of their mean size"}}], "parts_of_the_first_static_energy_kJ_per_mol": {"parting_the_rigid_molecules_in_rev-vdW-DF2": 150.8, "their_relaxing_in_the_gas_in_rev-vdW-DF2": -8.8, "the_D4_term_of_r²SCAN-D4": 79.9, "the_D4_term_of_PBE0-D4": 124.1}, "in_rev-vdW-DF2": {"mean_bonds_Å": {"relaxed_crystal": {"Ta–O": 1.955, "Ta–N": 2.362}, "gas": {"Ta–O": 1.952, "Ta–N": 2.367}}, "crystal": {"density_g_per_cm3": 1.672, "short_contacts_between_molecules_Å": {"F···H": 2.4, "C···H": 2.78, "O···H": 2.52, "Ta···C": 4.39}, "space_group": "P2_1/c", "hall_symbol": "-P 2ybc", "cell_Å_and_degrees": [8.116, 18.983, 17.4, 90.0, 116.209, 90.0], "fractional_sites": "Ta 0.6263 0.1223 0.7592; F 0.0714 0.2913 0.8958; F 0.1394 0.2201 0.0053; F 0.3242 0.2282 0.9439; O 0.8647 0.1666 0.8553; O 0.4447 0.0655 0.6704; O 0.6796 0.1746 0.6789; O 0.4762 0.1951 0.7715; O 0.6286 0.0607 0.8475; N 0.8548 0.0458 0.7582; C 0.0781 0.9539 0.7193; C 0.8963 0.9359 0.6989; C 0.1482 0.0165 0.7622; C 0.1192 0.1237 0.8334; C 0.7916 0.9830 0.7196; C 0.0358 0.0620 0.7829; C 0.0351 0.1678 0.8670; C 0.1442 0.2261 0.9279; C 0.1500 0.0995 0.5606; C 0.3220 0.9954 0.5417; C 0.7387 0.1859 0.5556; C 0.7732 0.2891 0.6539; C 0.5613 0.3155 0.8165; C 0.2379 0.2823 0.7119; C 0.7656 0.0754 0.0003; C 0.6726 0.9551 0.9301; C 0.3374 0.0689 0.5795; C 0.7924 0.2097 0.6472; C 0.4411 0.2671 0.7433; C 0.7476 0.0280 0.9262; H 0.1645 0.9190 0.7026; H 0.8355 0.8866 0.6668; H 0.2909 0.0315 0.7810; H 0.2631 0.1331 0.8487; H 0.6482 0.9719 0.7036; H 0.1646 0.1526 0.5882; H 0.0802 0.0657 0.5886; H 0.0633 0.1033 0.4910; H 0.4579 0.9737 0.5553; H 0.2539 0.9594 0.5685; H 0.2397 0.9971 0.4716; H 0.7577 0.1287 0.5532; H 0.8234 0.2128 0.5294; H 0.5937 0.1988 0.5148; H 0.8087 0.3041 0.7204; H 0.6310 0.3057 0.6125; H 0.8650 0.3174 0.6333; H 0.7071 0.3009 0.8414; H 0.5221 0.3120 0.8695; H 0.5442 0.3707 0.7940; H 0.1549 0.2469 0.6589; H 0.2064 0.3370 0.6884; H 0.1976 0.2750 0.7641; H 0.8223 0.1269 0.9953; H 0.8562 0.0513 0.0625; H 0.6294 0.0839 0.9985; H 0.6614 0.9225 0.8756; H 0.5350 0.9597 0.9277; H 0.7633 0.9279 0.9899; H 0.4092 0.1044 0.5534; H 0.9361 0.1942 0.6881; H 0.4772 0.2731 0.6894; H 0.8844 0.0222 0.9270"}, "gas": {"Ta(C8H5F3NO)(OiPr)4": {"search": "The learned potential OrbMol-v2 relaxed 64 shaken starts, with any groups turned, and no other isomer tried. DFT relaxed the shape that it has in the crystal's start, and the potential's lowest. The second ended lower, by 0.3 kJ/mol.", "ligand_atoms_at_bonding_distance": "Ta has 1 N and 5 O", "dipole_D": 4.67, "structure_Å": "Ta 0.348 0.500 -0.521; F 0.556 -3.724 1.287; F 1.624 -2.697 2.909; F -0.417 -3.444 3.235; O 0.659 -0.963 0.941; O -0.374 1.886 -1.645; O -0.978 -0.743 -1.180; O 1.748 -0.183 -1.615; O 1.458 1.658 0.510; N -1.308 1.107 1.057; C -3.403 2.062 2.656; C -2.819 2.883 1.685; C -2.901 0.786 2.834; C -1.285 -0.986 2.338; C -1.786 2.363 0.920; C -1.827 0.314 2.043; C -0.128 -1.502 1.825; C 0.399 -2.842 2.323; C -0.630 1.431 -3.999; C -1.841 3.347 -2.871; C -3.252 -1.467 -0.879; C -1.629 -2.743 -2.343; C 2.497 -2.463 -1.766; C 3.000 -0.755 -3.576; C 1.463 1.864 2.925; C 3.453 0.942 1.646; C -1.309 1.926 -2.726; C -1.801 -1.893 -1.086; C 2.001 -1.245 -2.535; C 2.282 1.920 1.637; H -4.230 2.422 3.270; H -3.159 3.904 1.514; H -3.311 0.125 3.600; H -1.807 -1.569 3.096; H -1.309 2.956 0.139; H -0.284 0.394 -3.870; H 0.239 2.065 -4.235; H -1.330 1.462 -4.849; H -2.341 3.678 -1.948; H -1.014 4.041 -3.087; H -2.570 3.404 -3.693; H -3.351 -0.840 0.019; H -3.901 -2.348 -0.761; H -3.603 -0.888 -1.749; H -0.586 -3.072 -2.450; H -1.909 -2.160 -3.235; H -2.270 -3.637 -2.293; H 3.439 -2.223 -1.246; H 2.680 -3.304 -2.453; H 1.760 -2.775 -1.012; H 2.617 0.141 -4.087; H 3.186 -1.536 -4.329; H 3.955 -0.498 -3.092; H 0.617 2.566 2.881; H 2.093 2.134 3.786; H 1.070 0.848 3.089; H 3.998 0.991 0.692; H 3.087 -0.087 1.786; H 4.151 1.185 2.464; H -2.142 1.239 -2.474; H -1.471 -2.487 -0.211; H 1.044 -1.495 -3.036; H 2.670 2.950 1.507"}}}, "run_times": ["r²SCAN single point on a molecule, to choose its spin, in VASP (63 atoms): 70 s on 16 vCPUs (AMD EPYC).", "rev-vdW-DF2 relaxation of a crystal and its cell in VASP (252 atoms): 5,110 s on 32 vCPUs (AMD EPYC).", "single points on a crystal, up to r²SCAN+rVV10, in VASP (252 atoms): 747 s on 32 vCPUs (Intel Xeon).", "single points on a crystal, up to PBE0, in VASP (252 atoms): 2,866 s on 32 vCPUs (Intel Xeon).", "rev-vdW-DF2 single point on a molecule in its crystal's shape, in VASP (63 atoms): 337 s on 16 vCPUs (AMD EPYC).", "a search of a molecule's shapes, with the learned potential OrbMol-v2 (63 atoms): 377 s on 8 vCPUs (Intel Xeon).", "rev-vdW-DF2 relaxation of a molecule in VASP, 2 runs (63 atoms): 1,874 to 3,005 s each on 16 vCPUs (AMD EPYC).", "single points on a molecule, up to r²SCAN+rVV10, in VASP (63 atoms): 686 s on 16 vCPUs (AMD EPYC).", "single points on a molecule, up to PBE0, in VASP (63 atoms): 673 s on 16 vCPUs (Intel Xeon)."]}